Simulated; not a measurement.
{"formula": "Ca2Zr3O8", "space_group": "C2/m", "property": "doping limits", "method": {"name": "r²SCAN supercells of the charged native defects, at one k-point, corrected for their size, and set against HSE06's band edges", "program": "VASP 6.6.1, with our DFT code for the band edges and the permittivity, and pydefect 0.10.1 for the correction", "known_error": "Where two crystals' limits differed by 0.75 eV or more, the one with the lower value had reached the higher measured carrier density in 26 of 26 p-type pairs, mostly against three oxides, and 36 of 47 n-type ones, and in wide gaps the limits can be too hopeful by 0.7 eV or more."}, "notes": ["The limits are from vacancies of Ca, Zr and O; interstitial Ca, Zr and O; the antisites O on Ca, O on Zr, Ca on O, Zr on O, Zr on Ca and Ca on Zr. Net charges are in brackets, with any spin. With its electrons paired, each is taken at its usual charges, or, if it has none, at growing charges of both signs, up to one that is too great for it, and beyond 4 only as far as its ions' full charges lead. Unpaired electrons are tried where one of those states has a level for them. A listed state needn't be the defect's stable one anywhere in the gap, and at a high charge may include carriers that the host traps beside it. The supercell has 65 atoms, and its images lie 9.7 Å apart. There, at one mean-value k-point, away from Γ, VASP relaxed 107 defect structures with PBEsol, and then, with r²SCAN, each defect's best at each charge that it held. A relaxation stops, often at its first step in the second functional, once it is predicted to gain under 4 meV more in the first or 8 meV in the second, and that gain is counted. One that runs out of steps may have up to 50 meV left. The size correction (after Kumagai and Oba) uses a static permittivity of 10.7 to 19.2 by axis.", "A limit is the Fermi level at which the first of these native defects costs nothing, and says nothing of whether a dopant dissolves or is shallow.", "The remaining notes are on the crystal's structure and ground state.", "The gap in r²SCAN is typically 20 to 30% too narrow, by our tests."], "caution": "Some of these results are doubtful; see the notes after them.", "values": {"host_band_gap_eV": 5.39, "p_type_limit_above_valence_band_eV": 1.81, "n_type_limit_below_conduction_band_eV": 0.07, "growth_for_these_limits": "the best for each doping", "are_only_lower_bounds": true}, "structure": {"cell": {"a": 11.301, "b": 6.514, "c": 5.422, "beta": 111.2}, "sites": [["Ca", "4i", 0.2799, 0, 0.849], ["Zr", "2a", 0, 0, 0], ["Zr", "4h", 0, 0.2639, 0.5], ["O", "4i", 0.1017, 0, 0.4138], ["O", "4i", 0.3968, 0, 0.5687], ["O", "8j", 0.1109, 0.2185, 0.8974]], "relaxed_in": "r²SCAN", "starting_structure": "a calculated one from the Open Quantum Materials Database"}, "ground_state": {"method": "r²SCAN", "program": "our DFT code", "energy_above_hull_meV_per_atom": 59, "magnetic_order": "none"}, "notes_on_the_results": {"notes": ["Aligned by the mean electrostatic potential, HSE06's valence-band top lies 0.72 eV below r²SCAN's, and its conduction-band bottom 0.36 eV above r²SCAN's, whose gap is 4.32 eV with the supercell's settings. HSE06 can make a gap this wide too narrow, and both limits too hopeful. In our tests the limits were up to 0.7 eV too hopeful in main-group oxides and nitrides, and the gaps fell shortest in salts, while those of titanates and a tantalate were about right. The chemical potentials are bounded by the crystal's competing phases, calculated in our DFT code with r²SCAN at 0 K, and by O₂ at 1000 K and 1 bar, with free energies from CODATA and the NIST-JANAF tables. Any lower form of its own formula is ignored. These energies put the crystal 59 meV per atom above its competing phases of other formulas, so it is taken as level with them, which narrows the chemical potentials' range or fixes them. No growth is in equilibrium with so unstable a crystal. Its own atoms' chemical potentials are on average 0.06 eV higher than those that are used, and one element's may be many times that, which could shift a limit either way.", "p-type limit: 1.81 eV, counted from the valence-band top into the gap. With the Fermi level there, Zr on Ca (2+) costs nothing. This is with chemical potentials, counted from the elements at 0 K, of −5.63 eV for Ca, −9.04 eV for Zr and −1.10 eV for O, in equilibrium with O₂ gas at 1000 K and 1 bar, solid Ca₂Zr₇O₁₆ (structure by analogy) and solid CaZrO₃ from the Materials Project. The limit depends on how stable solid Ca₂Zr₇O₁₆ really is, for which only a predicted structure was used.", "In that growth, with the Fermi level at the valence-band top, the formation energies, in the order in which the donors would pin it, are −3.63 eV for Zr on Ca (2+), −2.82 eV for interstitial Ca (2+), −5.30 eV for interstitial Zr (4+), −1.96 eV for the O vacancy (2+), −5.62 eV for Zr on O (6+), −3.73 eV for Ca on O (4+), −3.13 eV for Zr on O (5+, spin 1/2), −1.55 eV for interstitial Zr (3+, spin 1/2), −0.83 eV for Ca on O (3+, spin 1/2), 0.31 eV for Zr on O (4+), 3.67 eV for O on Ca (3+, spin 1/2), 3.95 eV for Zr on O (3+, spin 1/2), 1.52 eV for the O vacancy (+, spin 1/2), 3.45 eV for Ca on O (2+), 4.26 eV for O on Ca (2+, spin 1), 8.09 eV for Zr on O (2+, spin 1), 4.94 eV for O on Ca (+, spin 1/2), 6.25 eV for O on Zr (+, spin 1/2) and 12.59 eV for Zr on O (+, spin 1/2). Zr on Ca (2+) has 6 O at 2.12 to 2.30 Å, where Ca had 6 O at 2.35 to 2.49 Å.", "n-type limit: 0.07 eV, counted from the conduction-band bottom into the gap. With the Fermi level there, Ca on Zr (2−) costs nothing. By HSE06's edges that is too near the edge to tell whether n-type doping is hindered. This is with chemical potentials, counted from the elements at 0 K, of −1.30 eV for Ca, −0.38 eV for Zr and −5.43 eV for O, in equilibrium with solid Ca₂Zr₇O₁₆ (structure by analogy), solid CaZrO₃ from the Materials Project and solid ZrO (structure by analogy). The limit depends on how stable solid Ca₂Zr₇O₁₆ and solid ZrO really are, for which only a predicted structure was used.", "In that growth, with the Fermi level at the conduction-band bottom, the formation energies, in the order in which the acceptors would pin it, are −0.14 eV for Ca on Zr (2−), 1.43 eV for the Zr vacancy (4−), 1.15 eV for the Ca vacancy (2−), 4.26 eV for O on Zr (6−), 1.49 eV for interstitial O (2−), 3.67 eV for O on Ca (4−), 4.78 eV for Zr on O (4−), 6.05 eV for O on Zr (5−, spin 1/2), 4.27 eV for Zr on O (3−, spin 1/2), 4.99 eV for the Zr vacancy (3−, spin 1/2), 3.45 eV for Zr on O (2−), 7.23 eV for O on Zr (4−), 5.56 eV for O on Ca (3−, spin 1/2), 4.32 eV for Ca on O (2−), 9.99 eV for O on Zr (3−, spin 1/2), 3.65 eV for Zr on O (−, spin 1/2), 7.46 eV for O on Ca (2−), 3.79 eV for interstitial O (−, spin 1/2), 4.25 eV for Ca on O (−, spin 1/2), 4.85 eV for Ca on Zr (−, spin 1/2), 12.44 eV for O on Zr (2−), 11.36 eV for O on Ca (−, spin 1/2) and 16.08 eV for O on Zr (−, spin 1/2). Where a defect costs more at a greater charge, by these energies it never takes that charge with the Fermi level in the gap. Ca on Zr (2−) has 6 O at 2.29 Å, where Zr had 6 O at 2.11 Å.", "O on Ca (4+) and O on Zr (2+) are left out, since each doesn't hold that charge here, and takes electrons from the valence band or from distant atoms. Ca on O (4−) and Ca on O (3−) are left out, since each doesn't hold that charge here, and gives electrons to the conduction band or to distant atoms. Whether a defect holds a charge was tested only in PBEsol or r²SCAN, so a state that is left out might be held with the Fermi level between r²SCAN's band edge and HSE06's. The n-type limit lies beyond r²SCAN's own band edge, so such a state could pin the Fermi level sooner. A hole or an electron in a wide orbital that is made of a band's own states is taken to move with that band's edge from r²SCAN to HSE06. The formation energies above include that change, which is 0.72 eV for Ca on Zr (−, spin 1/2).", "A self-trapped electron in the perfect crystal, which isn't counted here, costs nothing with the Fermi level 0.31 eV below the conduction-band bottom, so by this method it pins the Fermi level there first.", "The remaining notes are on the crystal's structure and ground state.", "Learned potentials relaxed some other structures of this formula and put them higher, and DFT didn't calculate them, so one may still be lower."]}, "run_times": {"this_property": ["Our DFT code, r²SCAN single point (13 atoms, 60 k-points): 6 s on 4 vCPUs (Intel Xeon Platinum 8488C).", "Our DFT code, HSE06 single point with band energies (13 atoms, 30 k-points, bands at 6 k-points): 40 s on 16 vCPUs (AMD EPYC).", "Our DFT code, r²SCAN single point with band energies (13 atoms, 135 k-points, bands at 4 k-points): 13 s on 4 vCPUs (Intel Xeon 6975P-C).", "Our DFT code, r²SCAN DFPT Γ-point phonons, permittivity and Born charges with their ground state (13 atoms, 60 k-points, further k-points of its own for the field's response): 16 s on 16 vCPUs (AMD EPYC).", "pydefect, finite-size charge corrections, 153 runs: 2 to 4 s each on 4 vCPUs, summing to 5.3 min.", "Its runs, timed or not, include those on the perfect crystal, and any on an element, but not those behind its hull of competing phases."]}}